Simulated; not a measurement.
{"formula": "TmCd", "space_group": "Pm-3m", "property": "relaxed structure and ground state", "method": {"name": "PBEsol", "program": "our DFT code", "in_general": "The crystal is relaxed with density functional theory in our DFT code, a plane-wave PAW code, using PBEsol, a GGA functional, with spin. DFT starts from a learned potential's guess (PET-MAD or PET-OMat) where that lies near the starting structure, and from the starting structure too where the guess goes far. A few collinear magnetic orders are tried wherever a moment survives, and the relaxation keeps the starting symmetry unless such an order lowers it. All this is at 0 K, for perfectly ordered crystals, without zero-point energy, spin–orbit coupling, a Hubbard U or long-range dispersion forces.", "caveats": ["Holding 4f in the core can leave false steps in formation energy against La and Lu, which keep it in the valence. We haven't measured them in PBEsol. A frozen 4f shell overstates the lanthanides' contraction. In our r²SCAN tests against measured cells, insulators' volumes were typically 2% too large with Pr or Nd and 1 to 2% too small with Dy to Tm, against 0.5% too large with Y, La or Lu.", "Our PAW files hold the 4f electrons of Tm in the core, as those of a trivalent ion, so its 4f moments and levels are left out unless a method treats that shell by name."]}, "notes": ["Tm is calculated as trivalent, with its 4f electrons held in the core, so their moment and levels are left out. Its PAW file is pslibrary's, regenerated by Quantum ESPRESSO 7.5's atomic code with an added f projector that was set by agreement with VASP.", "Holding 4f in the core can leave false steps in formation energy against La and Lu, which keep it in the valence. We haven't measured them in PBEsol. A frozen 4f shell overstates the lanthanides' contraction. In our r²SCAN tests against measured cells, insulators' volumes were typically 2% too large with Pr or Nd and 1 to 2% too small with Dy to Tm, against 0.5% too large with Y, La or Lu."], "structure": {"cell": {"a": 3.632}, "sites": [["Tm", "1a", 0, 0, 0], ["Cd", "1b", 0.5, 0.5, 0.5]], "relaxed_in": "PBEsol", "starting_structure": "a measured one from the Crystallography Open Database", "before_relaxation": {"space_group": "Pm-3m", "cell": {"a": 3.645}, "sites": [["Tm", "1a", 0, 0, 0], ["Cd", "1b", 0.5, 0.5, 0.5]]}}, "values": {"volume_Å3_per_atom": 23.95, "density_g_per_cm3": 9.75, "formation_energy_eV_per_atom": -0.34, "band_gap_eV": 0.0, "magnetic_order_without_4f_moments": "none"}, "measured": ["Measured at an unlisted temperature: a = 3.645 Å (Dopovidi Akademii Nauk Ukrains'koi RSR, page 1025, 1966; COD 1524774). The relaxed volume is 1.1% smaller."], "notes_on_the_results": {"notes": ["Relaxed TmCd: space group Pm-3m, 2 atoms in the primitive cell, 23.95 Å³ per atom, 9.75 g/cm³", "Neighbours: Tm has 8 Cd at 3.15 Å and 6 Tm at 3.63 Å. Cd has 8 Tm at 3.15 Å and 6 Cd at 3.63 Å.", "Formation energy: −0.340 eV per atom, from hcp Tm (space group P6_3/mmc) and hcp Cd (space group P6_3/mmc).", "Magnetism: no moments. No lower state came from starting with parallel or opposed spins. Tm's 4f moment is left out, since its 4f electrons are held in the core.", "Band gap (PBEsol): none, so it is a metal. The density of states at the Fermi level, averaged over about 0.1 eV, is 0.89 per eV per atom."]}, "run_times": {"this_calculation": ["The learned potential PET-OMat, first guess at the structure, which DFT may not use (2 atoms): 10 s on 4 vCPUs (Intel Xeon).", "Our DFT code, PBEsol single point, 11 runs: from 1 s (2 atoms, 1,024 k-points, light settings) to 8 s (4 atoms, 512 k-points, spin-polarised, light settings) on 4 vCPUs, summing to 40 s.", "Our DFT code, PBEsol relaxation, 2 runs (2 atoms): 5 s (4,394 k-points, 4 steps) and 9 s (2,048 k-points, 7 steps) on 4 vCPUs.", "Our DFT code, PBEsol single point with band energies (2 atoms, 11×11×11 k-mesh, bands at 176 k-points): 3 s on 4 vCPUs (Intel Xeon).", "Together these used 4.5 vCPU-minutes."]}}